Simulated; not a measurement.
{"formula": "La(HCO2)3", "space_group": "R3m", "property": "second-order optical susceptibility", "method": {"name": "r²SCAN perturbation theory to third order, for the electrons at low frequency with the ions held", "program": "The DFT code, with our own scripts for the figures over directions", "known_error": "In our tests on 17 crystals with gaps over 1.5 eV in r²SCAN, a main entry was typically 15% from the one measured with infrared light and at worst 3 times it, in NaNO₂, and small entries were far rougher."}, "notes": ["The response has local fields but no excitons, and keeps r²SCAN's own gap, which is about 4.8 eV on its k-mesh, though a mesh can miss the band edges.", "d is half of χ⁽²⁾, in Voigt's notation with x along a and z along c. Symmetry, and Kleinman's at low frequency, gives the entries that aren't listed, and all change sign in the inverted crystal.", "A powder's d is Kurtz and Perry's root mean square over orientations, which ignores phase matching. The largest d is a size, without its sign.", "Miller's ratio is the powder's d over the cube of the mean linear susceptibility.", "The remaining notes are on the crystal's structure and ground state.", "The gap in r²SCAN is typically 20 to 30% too narrow, by our tests."], "structure": {"cell": {"a": 10.729, "c": 4.171}, "sites": [["La", "3a", 0, 0, 0], ["H", "9b", 0.1616, 0.8384, 0.4569], ["C", "9b", 0.1805, 0.8195, 0.2071], ["O", "9b", 0.135, 0.865, 0.9861], ["O", "9b", 0.248, 0.752, 0.1638]], "relaxed_in": "r²SCAN", "starting_structure": "a calculated one from the Materials Project"}, "values": {"powder_d_pm_per_V": 1.55, "largest_d_with_pump_and_harmonic_polarised_alike_pm_per_V": 2.18, "light_polarised_for_that_d": "at θ = 87° from z and φ = 30° from x", "d_pm_per_V": {"d22": 2.17, "d33": -0.77, "d31": -0.11}, "refractive_indices_for_light_polarised": {"across c": 1.711, "along c": 1.693}, "miller_ratio_pm_per_V": 0.223}, "ground_state": {"method": "r²SCAN", "program": "dft", "energy_above_hull_meV_per_atom": 123, "magnetic_order": "none"}, "run_times": {"this_property": ["r²SCAN DFPT Raman tensors and χ⁽²⁾ with their ground state (13 atoms, 4×4×4 k-mesh, 5×5×5 k-mesh for the density and further k-points of its own for the field's response): 29 s on 16 vCPUs (Intel Xeon)."]}}